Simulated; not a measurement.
{"material": "amorphous Si₀.₈Al₀.₂O₁.₉ on GaN", "family": "amorphous insulators on GaN and silicon carbide", "design": {"channel": "GaN", "host": "Si", "guest": "Al", "share": 0.2, "nitrogen": 0}, "what": "one periodic stack of amorphous Si₀.₈Al₀.₂O₁.₉ and GaN(0001), with two interfaces", "formula": "Al8Ga120H18N120O85Si32", "method": "Quenched from the melt with the learned potential PET-MAD, and partly relaxed in r²SCAN with the channel's inner planes held. The barriers use this stack's line-up, HSE06 edges for the channel, and dielectric-dependent PBE0 edges for the vibrating glass. The channel is two mirrored halves, whose backs are capped with hydrogen and face each other across a gap.", "check_against_measurements": {"summary": "Barriers for holes were compared with 18 photoemission values from three groups, mostly of simple oxides on GaN. A change of insulator within one group's values was 0.63 eV off, against 1.03 eV for predicting no change, but among the metal oxides alone it was hardly better than predicting no change. Barriers for electrons failed the same check (1.6 eV off, no better than no change), and oxynitrides, the interface's own dipole and the other properties are unchecked.", "properties": {"barrier for holes": {"bar": "missed, with an error in a change of 0.63 eV, where 0.5 was allowed and predicting no change gives 1.03", "least_change_taken_as_resolved": "0.65 eV"}}, "failed": {"barrier for electrons": "an error in a change of 1.63 eV, against a bar of 0.50 and 1.60 for predicting no change"}}, "known_limit": "Against 12 measured cases on GaN and SiC, ten of this method's conduction edges were within about 0.8 eV, as often high as low. MgO's was about 3 eV too low, and that of an oxide of Al and Ti 1.5 eV too high. So a change in the barrier for electrons between insulators was no better than predicting none.", "caveats": ["By our own rule, a cell is partly crystallised if its cations' strongest Bragg peak is over half a perfect crystal's. Glassy ones have 0.15 to 0.4 of it, and some lie between.", "The hybrid's gaps of these glasses can miss those of real films by about 2 eV either way. Silica's is 9.9 eV against a measured 8.9 (Afanas'ev and Stesmans, 2000), and MgO's barriers on GaN are 2.3 eV for holes and 0.1 for electrons, against a measured 1.2 and 2.8 (Supardan and colleagues, 2019)."], "against_photoemission": "This very pair wasn't compared. In the check's SiO₂ on GaN, the barrier for holes is within 0.1 eV of the median of 2 series of measurements (whose values span 1.2 eV). This design may miss by another amount.", "quench_ps": 13.8, "partly_crystallised": false, "strongest_bragg_peak_of_the_cations": 0.213, "barriers_ev": {"electrons": 3.43, "holes": 2.393}, "r2scan_gap_at_one_k_point_ev": 1.888, "largest_force_left_ev_angstrom": 0.119, "structure_from_learned_potential": {"lattice_angstrom": [[9.567, 5.524, 0.0], [-9.567, 5.524, 0.0], [0.0, 0.0, 47.457]], "sites_fractional": [["Ga", 0.9973, 0.5037, 0.5948], ["Ga", 0.1642, 0.8285, 0.5902], ["Ga", 0.0056, 0.0003, 0.5884], ["Ga", 0.1665, 0.3374, 0.5917], ["Ga", 0.3304, 0.6638, 0.591], ["Ga", 0.3336, 0.166, 0.5904], ["Ga", 0.5001, 0.5081, 0.5908], ["Ga", 0.6718, 0.8324, 0.5888], ["Ga", 0.4988, 0.9943, 0.5938], ["Ga", 0.6573, 0.3342, 0.5932], ["Ga", 0.8313, 0.6653, 0.5887], ["Ga", 0.8362, 0.1632, 0.5945], ["N", 0.1619, 0.6635, 0.5772], ["N", 0.3333, 0.9979, 0.5785], ["N", 0.1691, 0.1697, 0.5777], ["N", 0.3309, 0.5002, 0.5768], ["N", 0.503, 0.832, 0.578], ["N", 0.4938, 0.3359, 0.5773], ["N", 0.6681, 0.6668, 0.5756], ["N", 0.8377, 0.0015, 0.577], ["N", 0.6662, 0.1661, 0.5814], ["N", 0.8275, 0.4936, 0.5782], ["N", 0.0015, 0.8334, 0.5761], ["N", 0.9954, 0.3348, 0.5799], ["Ga", 0.1653, 0.6653, 0.5367], ["Ga", 0.3336, 0.9994, 0.5369], ["Ga", 0.1677, 0.1681, 0.5364], ["Ga", 0.3331, 0.5001, 0.5364], ["Ga", 0.4999, 0.8331, 0.5368], ["Ga", 0.4997, 0.3343, 0.5365], ["Ga", 0.6667, 0.6664, 0.5355], ["Ga", 0.8338, 0.0009, 0.5362], ["Ga", 0.667, 0.1667, 0.5384], ["Ga", 0.8329, 0.4981, 0.5372], ["Ga", 0.0003, 0.8331, 0.5356], ["Ga", 0.9988, 0.334, 0.538], ["N", 0.0, 0.5, 0.523], ["N", 0.1667, 0.8333, 0.523], ["N", 0.0, 0.0, 0.523], ["N", 0.1667, 0.3333, 0.523], ["N", 0.3333, 0.6667, 0.523], ["N", 0.3333, 0.1667, 0.523], ["N", 0.5, 0.5, 0.523], ["N", 0.6667, 0.8333, 0.523], ["N", 0.5, 0.0, 0.523], ["N", 0.6667, 0.3333, 0.523], ["N", 0.8333, 0.6667, 0.523], ["N", 0.8333, 0.1667, 0.523], ["Ga", 0.0, 0.5, 0.4818], ["Ga", 0.1667, 0.8333, 0.4818], ["Ga", 0.0, 0.0, 0.4818], ["Ga", 0.1667, 0.3333, 0.4818], ["Ga", 0.3333, 0.6667, 0.4818], ["Ga", 0.3333, 0.1667, 0.4818], ["Ga", 0.5, 0.5, 0.4818], ["Ga", 0.6667, 0.8333, 0.4818], ["Ga", 0.5, 0.0, 0.4818], ["Ga", 0.6667, 0.3333, 0.4818], ["Ga", 0.8333, 0.6667, 0.4818], ["Ga", 0.8333, 0.1667, 0.4818], ["N", 0.1667, 0.6667, 0.4683], ["N", 0.3333, 1.0, 0.4683], ["N", 0.1667, 0.1667, 0.4683], ["N", 0.3333, 0.5, 0.4683], ["N", 0.5, 0.8333, 0.4683], ["N", 0.5, 0.3333, 0.4683], ["N", 0.6667, 0.6667, 0.4683], ["N", 0.8333, 1.0, 0.4683], ["N", 0.6667, 0.1667, 0.4683], ["N", 0.8333, 0.5, 0.4683], ["N", 0.0, 0.8333, 0.4683], ["N", 1.0, 0.3333, 0.4683], ["Ga", 0.1667, 0.6667, 0.427], ["Ga", 0.3333, 1.0, 0.427], ["Ga", 0.1667, 0.1667, 0.427], ["Ga", 0.3333, 0.5, 0.427], ["Ga", 0.5, 0.8333, 0.427], ["Ga", 0.5, 0.3333, 0.427], ["Ga", 0.6667, 0.6667, 0.427], ["Ga", 0.8333, 1.0, 0.427], ["Ga", 0.6667, 0.1667, 0.427], ["Ga", 0.8333, 0.5, 0.427], ["Ga", 0.0, 0.8333, 0.427], ["Ga", 1.0, 0.3333, 0.427], ["N", 0.0, 0.5, 0.4136], ["N", 0.1667, 0.8333, 0.4136], ["N", 0.0, 0.0, 0.4136], ["N", 0.1667, 0.3333, 0.4136], ["N", 0.3333, 0.6667, 0.4136], ["N", 0.3333, 0.1667, 0.4136], ["N", 0.5, 0.5, 0.4136], ["N", 0.6667, 0.8333, 0.4136], ["N", 0.5, 0.0, 0.4136], ["N", 0.6667, 0.3333, 0.4136], ["N", 0.8333, 0.6667, 0.4136], ["N", 0.8333, 0.1667, 0.4136], ["Ga", 0.0, 0.5, 0.3723], ["Ga", 0.1667, 0.8333, 0.3723], ["Ga", 0.0, 0.0, 0.3723], ["Ga", 0.1667, 0.3333, 0.3723], ["Ga", 0.3333, 0.6667, 0.3723], ["Ga", 0.3333, 0.1667, 0.3723], ["Ga", 0.5, 0.5, 0.3723], ["Ga", 0.6667, 0.8333, 0.3723], ["Ga", 0.5, 0.0, 0.3723], ["Ga", 0.6667, 0.3333, 0.3723], ["Ga", 0.8333, 0.6667, 0.3723], ["Ga", 0.8333, 0.1667, 0.3723], ["N", 0.1667, 0.6667, 0.3588], ["N", 0.3333, 1.0, 0.3588], ["N", 0.1667, 0.1667, 0.3588], ["N", 0.3333, 0.5, 0.3588], ["N", 0.5, 0.8333, 0.3588], ["N", 0.5, 0.3333, 0.3588], ["N", 0.6667, 0.6667, 0.3588], ["N", 0.8333, 1.0, 0.3588], ["N", 0.6667, 0.1667, 0.3588], ["N", 0.8333, 0.5, 0.3588], ["N", 0.0, 0.8333, 0.3588], ["N", 1.0, 0.3333, 0.3588], ["H", 0.3333, 1.0, 0.3373], ["H", 0.1667, 0.1667, 0.3373], ["H", 0.3333, 0.5, 0.3373], ["H", 0.5, 0.8333, 0.3373], ["H", 0.6667, 0.6667, 0.3373], ["H", 0.6667, 0.1667, 0.3373], ["H", 0.8333, 0.5, 0.3373], ["H", 0.0, 0.8333, 0.3373], ["H", 1.0, 0.3333, 0.3373], ["Ga", 0.9982, 0.4951, 0.0003], ["Ga", 0.1726, 0.8325, 0.0029], ["Ga", 0.0082, 0.0015, 0.0014], ["Ga", 0.1606, 0.3269, 0.9997], ["Ga", 0.3364, 0.6726, 0.9973], ["Ga", 0.3396, 0.1665, 0.0078], ["Ga", 0.502, 0.5038, 0.9976], ["Ga", 0.6719, 0.8371, 0.999], ["Ga", 0.5063, 0.0015, 0.0016], ["Ga", 0.6721, 0.3339, 0.9996], ["Ga", 0.8422, 0.6699, 0.9993], ["Ga", 0.8358, 0.1649, 0.0017], ["N", 0.1665, 0.6627, 0.0133], ["N", 0.3366, 0.9993, 0.0157], ["N", 0.1733, 0.1672, 0.0148], ["N", 0.3304, 0.4992, 0.0107], ["N", 0.5041, 0.8324, 0.0138], ["N", 0.5051, 0.3373, 0.0124], ["N", 0.6717, 0.6685, 0.0117], ["N", 0.8418, 0.0012, 0.0138], ["N", 0.6694, 0.1675, 0.0148], ["N", 0.8349, 0.5024, 0.0138], ["N", 0.0066, 0.8362, 0.0147], ["N", 0.0005, 0.3306, 0.0152], ["Ga", 0.1667, 0.6648, 0.0545], ["Ga", 0.3338, 0.9985, 0.0565], ["Ga", 0.1658, 0.1669, 0.0559], ["Ga", 0.3327, 0.5004, 0.0532], ["Ga", 0.5004, 0.8324, 0.0545], ["Ga", 0.5033, 0.3366, 0.055], ["Ga", 0.6679, 0.6675, 0.0536], ["Ga", 0.8338, 0.0, 0.0548], ["Ga", 0.6671, 0.167, 0.0552], ["Ga", 0.8341, 0.5008, 0.0545], ["Ga", 0.0002, 0.8332, 0.0553], ["Ga", 0.9999, 0.333, 0.0553], ["N", 0.0, 0.5, 0.0682], ["N", 0.1667, 0.8333, 0.0682], ["N", 0.0, 0.0, 0.0682], ["N", 0.1667, 0.3333, 0.0682], ["N", 0.3333, 0.6667, 0.0682], ["N", 0.3333, 0.1667, 0.0682], ["N", 0.5, 0.5, 0.0682], ["N", 0.6667, 0.8333, 0.0682], ["N", 0.5, 0.0, 0.0682], ["N", 0.6667, 0.3333, 0.0682], ["N", 0.8333, 0.6667, 0.0682], ["N", 0.8333, 0.1667, 0.0682], ["Ga", 0.0, 0.5, 0.1095], ["Ga", 0.1667, 0.8333, 0.1095], ["Ga", 0.0, 0.0, 0.1095], ["Ga", 0.1667, 0.3333, 0.1095], ["Ga", 0.3333, 0.6667, 0.1095], ["Ga", 0.3333, 0.1667, 0.1095], ["Ga", 0.5, 0.5, 0.1095], ["Ga", 0.6667, 0.8333, 0.1095], ["Ga", 0.5, 0.0, 0.1095], ["Ga", 0.6667, 0.3333, 0.1095], ["Ga", 0.8333, 0.6667, 0.1095], ["Ga", 0.8333, 0.1667, 0.1095], ["N", 0.1667, 0.6667, 0.1229], ["N", 0.3333, 1.0, 0.1229], ["N", 0.1667, 0.1667, 0.1229], ["N", 0.3333, 0.5, 0.1229], ["N", 0.5, 0.8333, 0.1229], ["N", 0.5, 0.3333, 0.1229], ["N", 0.6667, 0.6667, 0.1229], ["N", 0.8333, 1.0, 0.1229], ["N", 0.6667, 0.1667, 0.1229], ["N", 0.8333, 0.5, 0.1229], ["N", 0.0, 0.8333, 0.1229], ["N", 1.0, 0.3333, 0.1229], ["Ga", 0.1667, 0.6667, 0.1642], ["Ga", 0.3333, 1.0, 0.1642], ["Ga", 0.1667, 0.1667, 0.1642], ["Ga", 0.3333, 0.5, 0.1642], ["Ga", 0.5, 0.8333, 0.1642], ["Ga", 0.5, 0.3333, 0.1642], ["Ga", 0.6667, 0.6667, 0.1642], ["Ga", 0.8333, 1.0, 0.1642], ["Ga", 0.6667, 0.1667, 0.1642], ["Ga", 0.8333, 0.5, 0.1642], ["Ga", 0.0, 0.8333, 0.1642], ["Ga", 1.0, 0.3333, 0.1642], ["N", 0.0, 0.5, 0.1777], ["N", 0.1667, 0.8333, 0.1777], ["N", 0.0, 0.0, 0.1777], ["N", 0.1667, 0.3333, 0.1777], ["N", 0.3333, 0.6667, 0.1777], ["N", 0.3333, 0.1667, 0.1777], ["N", 0.5, 0.5, 0.1777], ["N", 0.6667, 0.8333, 0.1777], ["N", 0.5, 0.0, 0.1777], ["N", 0.6667, 0.3333, 0.1777], ["N", 0.8333, 0.6667, 0.1777], ["N", 0.8333, 0.1667, 0.1777], ["Ga", 0.0, 0.5, 0.2189], ["Ga", 0.1667, 0.8333, 0.2189], ["Ga", 0.0, 0.0, 0.2189], ["Ga", 0.1667, 0.3333, 0.2189], ["Ga", 0.3333, 0.6667, 0.2189], ["Ga", 0.3333, 0.1667, 0.2189], ["Ga", 0.5, 0.5, 0.2189], ["Ga", 0.6667, 0.8333, 0.2189], ["Ga", 0.5, 0.0, 0.2189], ["Ga", 0.6667, 0.3333, 0.2189], ["Ga", 0.8333, 0.6667, 0.2189], ["Ga", 0.8333, 0.1667, 0.2189], ["N", 0.1667, 0.6667, 0.2324], ["N", 0.3333, 1.0, 0.2324], ["N", 0.1667, 0.1667, 0.2324], ["N", 0.3333, 0.5, 0.2324], ["N", 0.5, 0.8333, 0.2324], ["N", 0.5, 0.3333, 0.2324], ["N", 0.6667, 0.6667, 0.2324], ["N", 0.8333, 1.0, 0.2324], ["N", 0.6667, 0.1667, 0.2324], ["N", 0.8333, 0.5, 0.2324], ["N", 0.0, 0.8333, 0.2324], ["N", 1.0, 0.3333, 0.2324], ["H", 0.3333, 1.0, 0.2539], ["H", 0.1667, 0.1667, 0.2539], ["H", 0.3333, 0.5, 0.2539], ["H", 0.5, 0.8333, 0.2539], ["H", 0.6667, 0.6667, 0.2539], ["H", 0.6667, 0.1667, 0.2539], ["H", 0.8333, 0.5, 0.2539], ["H", 0.0, 0.8333, 0.2539], ["H", 1.0, 0.3333, 0.2539], ["O", 0.1812, 0.4874, 0.8742], ["O", 0.6657, 0.6601, 0.6734], ["O", 0.2772, 0.9476, 0.7699], ["O", 0.4937, 0.0405, 0.8053], ["O", 0.0158, 0.8079, 0.7516], ["Si", 0.2837, 0.9015, 0.6965], ["O", 0.082, 0.9901, 0.7941], ["O", 0.0729, 0.5624, 0.8328], ["O", 0.201, 0.7959, 0.7223], ["Si", 0.7656, 0.0685, 0.8305], ["Si", 0.0448, 0.8348, 0.949], ["Si", 0.5415, 0.1762, 0.7073], ["O", 0.3521, 0.7666, 0.8144], ["O", 0.3026, 0.1085, 0.884], ["Si", 0.1635, 0.8059, 0.7546], ["O", 0.3913, 0.3513, 0.6633], ["Si", 0.4747, 0.9105, 0.8265], ["Al", 0.2297, 0.333, 0.6593], ["Si", 0.9844, 0.0533, 0.7902], ["O", 0.1233, 0.8253, 0.6299], ["O", 0.0218, 0.0057, 0.6296], ["Si", 0.4984, 0.5016, 0.9267], ["O", 0.0507, 0.9848, 0.9606], ["O", 0.0503, 0.0172, 0.8614], ["O", 0.5101, 0.585, 0.6256], ["O", 0.5616, 0.7094, 0.7607], ["O", 0.6828, 0.9629, 0.7256], ["Si", 0.6414, 0.1617, 0.7922], ["O", 0.499, 0.516, 0.9601], ["Si", 0.7579, 0.1265, 0.7319], ["O", 0.8731, 0.9463, 0.7646], ["O", 0.3348, 0.47, 0.7815], ["O", 0.1667, 0.3506, 0.629], ["O", 0.4473, 0.6138, 0.858], ["O", 0.6294, 0.5299, 0.8588], ["Si", 0.869, 0.9869, 0.6423], ["O", 0.7475, 0.4423, 0.8954], ["O", 0.3026, 0.6804, 0.6277], ["O", 0.7261, 0.8423, 0.6284], ["O", 0.9032, 0.0529, 0.9279], ["O", 0.4702, 0.0055, 0.9649], ["O", 0.899, 0.3652, 0.8664], ["Si", 0.0388, 0.7516, 0.8865], ["O", 0.7297, 0.7931, 0.8517], ["Si", 0.055, 0.1225, 0.9421], ["Al", 0.8758, 0.9531, 0.8573], ["Si", 0.071, 0.2013, 0.7175], ["O", 0.302, 0.3418, 0.8745], ["O", 0.3087, 0.8098, 0.6738], ["O", 0.628, 0.9267, 0.8198], ["O", 0.211, 0.9816, 0.6813], ["O", 0.323, 0.1372, 0.6319], ["Si", 0.0511, 0.5057, 0.8648], ["O", 0.5128, 0.2638, 0.7318], ["O", 0.8897, 0.0401, 0.8167], ["O", 0.1121, 0.2485, 0.6858], ["Si", 0.9727, 0.6781, 0.6423], ["Si", 0.311, 0.2429, 0.8987], ["O", 0.5703, 0.6143, 0.8111], ["O", 0.0654, 0.8374, 0.9161], ["O", 0.8429, 0.2978, 0.9181], ["O", 0.6033, 0.2826, 0.7848], ["Si", 0.9593, 0.9037, 0.7402], ["O", 0.7592, 0.1997, 0.8168], ["O", 0.6249, 0.1762, 0.8837], ["O", 0.6524, 0.6016, 0.913], ["Si", 0.3301, 0.5002, 0.8793], ["Si", 0.1972, 0.0175, 0.8584], ["Al", 0.6958, 0.8351, 0.7419], ["Si", 0.4014, 0.8092, 0.6476], ["O", 0.9111, 0.7066, 0.9629], ["O", 0.7924, 0.1547, 0.9623], ["O", 0.3393, 0.2332, 0.7753], ["O", 0.817, 0.7988, 0.7222], ["O", 0.8092, 0.0668, 0.8624], ["O", 0.3389, 0.7267, 0.9608], ["O", 0.5167, 0.7752, 0.6615], ["Si", 0.7477, 0.0097, 0.9403], ["O", 0.8436, 0.6784, 0.6265], ["O", 0.1932, 0.853, 0.9623], ["O", 0.2063, 0.314, 0.7364], ["O", 0.5604, 0.4761, 0.7647], ["O", 0.4636, 0.9276, 0.8594], ["O", 0.3685, 0.9011, 0.9152], ["Si", 0.5078, 0.574, 0.78], ["O", 0.8776, 0.7055, 0.88], ["O", 0.6979, 0.3331, 0.9619], ["O", 0.0782, 0.228, 0.9672], ["O", 0.9898, 0.5479, 0.6324], ["Al", 0.1669, 0.9869, 0.6465], ["O", 0.1303, 0.6721, 0.7738], ["Si", 0.8274, 0.3182, 0.9506], ["O", 0.4468, 0.3385, 0.918], ["Al", 0.182, 0.6616, 0.807], ["O", 0.0539, 0.6154, 0.8883], ["O", 0.8528, 0.1155, 0.6317], ["O", 0.7004, 0.883, 0.9623], ["Al", 0.2622, 0.0532, 0.7945], ["O", 0.4303, 0.0143, 0.7115], ["O", 0.5925, 0.3402, 0.6288], ["Si", 0.511, 0.3138, 0.7631], ["Si", 0.3556, 0.8696, 0.9478], ["O", 0.3879, 0.5399, 0.9116], ["O", 0.6994, 0.2049, 0.7121], ["O", 0.6401, 0.9822, 0.9164], ["Si", 0.771, 0.3116, 0.8892], ["O", 0.8752, 0.9414, 0.674], ["O", 0.1489, 0.853, 0.8632], ["O", 0.9724, 0.4367, 0.964], ["O", 0.1775, 0.1817, 0.92], ["Al", 0.834, 0.7702, 0.684], ["Si", 0.4646, 0.2695, 0.6503], ["Si", 0.5992, 0.7022, 0.6482], ["O", 0.9551, 0.7178, 0.6745], ["Al", 0.5226, 0.9981, 0.8931], ["O", 0.2861, 0.0748, 0.8301], ["Si", 0.2397, 0.3131, 0.7692], ["Si", 0.5963, 0.6448, 0.8446], ["O", 0.9278, 0.1967, 0.7281], ["Si", 0.7264, 0.5689, 0.8867], ["O", 0.4744, 0.9592, 0.6315], ["O", 0.0876, 0.2203, 0.784], ["O", 0.7146, 0.1386, 0.7646], ["O", 0.0615, 0.0507, 0.7255], ["O", 0.5218, 0.2209, 0.6766]]}, "structure_after_r2scan": {"lattice_angstrom": [[9.567, 5.524, 0.0], [-9.567, 5.524, 0.0], [0.0, 0.0, 47.457]], "sites_fractional": [["Ga", 0.9951, 0.5031, 0.5943], ["Ga", 0.1624, 0.8276, 0.5902], ["Ga", 0.0032, 0.9992, 0.5883], ["Ga", 0.1652, 0.336, 0.5915], ["Ga", 0.3289, 0.6637, 0.5909], ["Ga", 0.3315, 0.1651, 0.5904], ["Ga", 0.4982, 0.5077, 0.5906], ["Ga", 0.6699, 0.8317, 0.5887], ["Ga", 0.4972, 0.9935, 0.5936], ["Ga", 0.6556, 0.3333, 0.5931], ["Ga", 0.8296, 0.6644, 0.5883], ["Ga", 0.8345, 0.1627, 0.5942], ["N", 0.1604, 0.663, 0.5771], ["N", 0.3318, 0.9972, 0.5785], ["N", 0.1673, 0.1682, 0.5775], ["N", 0.3292, 0.5001, 0.5768], ["N", 0.5016, 0.8316, 0.5779], ["N", 0.4922, 0.3353, 0.5774], ["N", 0.6666, 0.6665, 0.5755], ["N", 0.836, 0.0007, 0.5769], ["N", 0.6647, 0.1655, 0.5812], ["N", 0.8254, 0.4927, 0.578], ["N", 0.0002, 0.8329, 0.576], ["N", 0.9945, 0.3344, 0.5799], ["Ga", 0.1651, 0.6655, 0.5366], ["Ga", 0.3334, 0.9993, 0.5369], ["Ga", 0.1675, 0.1679, 0.5364], ["Ga", 0.3328, 0.5001, 0.5364], ["Ga", 0.4998, 0.8331, 0.5368], ["Ga", 0.4993, 0.3342, 0.5366], ["Ga", 0.6665, 0.6664, 0.5354], ["Ga", 0.8337, 0.0008, 0.5361], ["Ga", 0.6667, 0.1667, 0.5383], ["Ga", 0.8326, 0.498, 0.5371], ["Ga", 0.0003, 0.8332, 0.5356], ["Ga", 0.9987, 0.3341, 0.538], ["N", 0.0, 0.5, 0.523], ["N", 0.1667, 0.8333, 0.523], ["N", 0.0, 0.0, 0.523], ["N", 0.1667, 0.3333, 0.523], ["N", 0.3333, 0.6667, 0.523], ["N", 0.3333, 0.1667, 0.523], ["N", 0.5, 0.5, 0.523], ["N", 0.6667, 0.8333, 0.523], ["N", 0.5, 0.0, 0.523], ["N", 0.6667, 0.3333, 0.523], ["N", 0.8333, 0.6667, 0.523], ["N", 0.8333, 0.1667, 0.523], ["Ga", 0.0, 0.5, 0.4818], ["Ga", 0.1667, 0.8333, 0.4818], ["Ga", 0.0, 0.0, 0.4818], ["Ga", 0.1667, 0.3333, 0.4818], ["Ga", 0.3333, 0.6667, 0.4818], ["Ga", 0.3333, 0.1667, 0.4818], ["Ga", 0.5, 0.5, 0.4818], ["Ga", 0.6667, 0.8333, 0.4818], ["Ga", 0.5, 0.0, 0.4818], ["Ga", 0.6667, 0.3333, 0.4818], ["Ga", 0.8333, 0.6667, 0.4818], ["Ga", 0.8333, 0.1667, 0.4818], ["N", 0.1667, 0.6667, 0.4683], ["N", 0.3333, 1.0, 0.4683], ["N", 0.1667, 0.1667, 0.4683], ["N", 0.3333, 0.5, 0.4683], ["N", 0.5, 0.8333, 0.4683], ["N", 0.5, 0.3333, 0.4683], ["N", 0.6667, 0.6667, 0.4683], ["N", 0.8333, 1.0, 0.4683], ["N", 0.6667, 0.1667, 0.4683], ["N", 0.8333, 0.5, 0.4683], ["N", 0.0, 0.8333, 0.4683], ["N", 1.0, 0.3333, 0.4683], ["Ga", 0.1667, 0.6667, 0.427], ["Ga", 0.3333, 1.0, 0.427], ["Ga", 0.1667, 0.1667, 0.427], ["Ga", 0.3333, 0.5, 0.427], ["Ga", 0.5, 0.8333, 0.427], ["Ga", 0.5, 0.3333, 0.427], ["Ga", 0.6667, 0.6667, 0.427], ["Ga", 0.8333, 1.0, 0.427], ["Ga", 0.6667, 0.1667, 0.427], ["Ga", 0.8333, 0.5, 0.427], ["Ga", 0.0, 0.8333, 0.427], ["Ga", 1.0, 0.3333, 0.427], ["N", 0.0, 0.5, 0.4136], ["N", 0.1667, 0.8333, 0.4136], ["N", 0.0, 0.0, 0.4136], ["N", 0.1667, 0.3333, 0.4136], ["N", 0.3333, 0.6667, 0.4136], ["N", 0.3333, 0.1667, 0.4136], ["N", 0.5, 0.5, 0.4136], ["N", 0.6667, 0.8333, 0.4136], ["N", 0.5, 0.0, 0.4136], ["N", 0.6667, 0.3333, 0.4136], ["N", 0.8333, 0.6667, 0.4136], ["N", 0.8333, 0.1667, 0.4136], ["Ga", 0.0, 0.5, 0.3723], ["Ga", 0.1667, 0.8333, 0.3723], ["Ga", 0.0, 0.0, 0.3723], ["Ga", 0.1667, 0.3333, 0.3723], ["Ga", 0.3333, 0.6667, 0.3723], ["Ga", 0.3333, 0.1667, 0.3723], ["Ga", 0.5, 0.5, 0.3723], ["Ga", 0.6667, 0.8333, 0.3723], ["Ga", 0.5, 0.0, 0.3723], ["Ga", 0.6667, 0.3333, 0.3723], ["Ga", 0.8333, 0.6667, 0.3723], ["Ga", 0.8333, 0.1667, 0.3723], ["N", 0.1667, 0.6667, 0.3588], ["N", 0.3333, 1.0, 0.3588], ["N", 0.1667, 0.1667, 0.3588], ["N", 0.3333, 0.5, 0.3588], ["N", 0.5, 0.8333, 0.3588], ["N", 0.5, 0.3333, 0.3588], ["N", 0.6667, 0.6667, 0.3588], ["N", 0.8333, 1.0, 0.3588], ["N", 0.6667, 0.1667, 0.3588], ["N", 0.8333, 0.5, 0.3588], ["N", 0.0, 0.8333, 0.3588], ["N", 1.0, 0.3333, 0.3588], ["H", 0.3333, 1.0, 0.3373], ["H", 0.1667, 0.1667, 0.3373], ["H", 0.3333, 0.5, 0.3373], ["H", 0.5, 0.8333, 0.3373], ["H", 0.6667, 0.6667, 0.3373], ["H", 0.6667, 0.1667, 0.3373], ["H", 0.8333, 0.5, 0.3373], ["H", 0.0, 0.8333, 0.3373], ["H", 1.0, 0.3333, 0.3373], ["Ga", 0.9969, 0.4948, 0.9998], ["Ga", 0.1709, 0.8323, 0.0026], ["Ga", 0.0068, 0.0003, 0.0013], ["Ga", 0.1595, 0.3268, 0.9989], ["Ga", 0.3351, 0.6728, 0.997], ["Ga", 0.3382, 0.1664, 0.007], ["Ga", 0.5001, 0.5036, 0.9974], ["Ga", 0.6701, 0.837, 0.9987], ["Ga", 0.5043, 0.0014, 0.0012], ["Ga", 0.6704, 0.3341, 0.9994], ["Ga", 0.8404, 0.6696, 0.9989], ["Ga", 0.8334, 0.1647, 0.0015], ["N", 0.165, 0.6627, 0.0131], ["N", 0.335, 0.9992, 0.0155], ["N", 0.1714, 0.167, 0.0143], ["N", 0.3292, 0.4996, 0.0107], ["N", 0.5029, 0.8327, 0.0136], ["N", 0.5036, 0.3374, 0.0124], ["N", 0.6703, 0.6685, 0.0115], ["N", 0.8408, 0.0015, 0.0135], ["N", 0.6679, 0.1673, 0.0147], ["N", 0.834, 0.5027, 0.0136], ["N", 0.0055, 0.836, 0.0145], ["N", 0.9994, 0.3302, 0.0146], ["Ga", 0.1665, 0.6649, 0.0544], ["Ga", 0.3337, 0.9987, 0.0563], ["Ga", 0.1658, 0.1671, 0.0556], ["Ga", 0.3324, 0.5005, 0.0531], ["Ga", 0.5002, 0.8325, 0.0543], ["Ga", 0.5029, 0.3364, 0.0548], ["Ga", 0.6677, 0.6674, 0.0535], ["Ga", 0.8337, 0.0001, 0.0547], ["Ga", 0.6667, 0.1669, 0.0551], ["Ga", 0.834, 0.5009, 0.0544], ["Ga", 0.0001, 0.8331, 0.0552], ["Ga", 0.9998, 0.3331, 0.055], ["N", 0.0, 0.5, 0.0682], ["N", 0.1667, 0.8333, 0.0682], ["N", 0.0, 0.0, 0.0682], ["N", 0.1667, 0.3333, 0.0682], ["N", 0.3333, 0.6667, 0.0682], ["N", 0.3333, 0.1667, 0.0682], ["N", 0.5, 0.5, 0.0682], ["N", 0.6667, 0.8333, 0.0682], ["N", 0.5, 0.0, 0.0682], ["N", 0.6667, 0.3333, 0.0682], ["N", 0.8333, 0.6667, 0.0682], ["N", 0.8333, 0.1667, 0.0682], ["Ga", 0.0, 0.5, 0.1095], ["Ga", 0.1667, 0.8333, 0.1095], ["Ga", 0.0, 0.0, 0.1095], ["Ga", 0.1667, 0.3333, 0.1095], ["Ga", 0.3333, 0.6667, 0.1095], ["Ga", 0.3333, 0.1667, 0.1095], ["Ga", 0.5, 0.5, 0.1095], ["Ga", 0.6667, 0.8333, 0.1095], ["Ga", 0.5, 0.0, 0.1095], ["Ga", 0.6667, 0.3333, 0.1095], ["Ga", 0.8333, 0.6667, 0.1095], ["Ga", 0.8333, 0.1667, 0.1095], ["N", 0.1667, 0.6667, 0.1229], ["N", 0.3333, 1.0, 0.1229], ["N", 0.1667, 0.1667, 0.1229], ["N", 0.3333, 0.5, 0.1229], ["N", 0.5, 0.8333, 0.1229], ["N", 0.5, 0.3333, 0.1229], ["N", 0.6667, 0.6667, 0.1229], ["N", 0.8333, 1.0, 0.1229], ["N", 0.6667, 0.1667, 0.1229], ["N", 0.8333, 0.5, 0.1229], ["N", 0.0, 0.8333, 0.1229], ["N", 1.0, 0.3333, 0.1229], ["Ga", 0.1667, 0.6667, 0.1642], ["Ga", 0.3333, 1.0, 0.1642], ["Ga", 0.1667, 0.1667, 0.1642], ["Ga", 0.3333, 0.5, 0.1642], ["Ga", 0.5, 0.8333, 0.1642], ["Ga", 0.5, 0.3333, 0.1642], ["Ga", 0.6667, 0.6667, 0.1642], ["Ga", 0.8333, 1.0, 0.1642], ["Ga", 0.6667, 0.1667, 0.1642], ["Ga", 0.8333, 0.5, 0.1642], ["Ga", 0.0, 0.8333, 0.1642], ["Ga", 1.0, 0.3333, 0.1642], ["N", 0.0, 0.5, 0.1777], ["N", 0.1667, 0.8333, 0.1777], ["N", 0.0, 0.0, 0.1777], ["N", 0.1667, 0.3333, 0.1777], ["N", 0.3333, 0.6667, 0.1777], ["N", 0.3333, 0.1667, 0.1777], ["N", 0.5, 0.5, 0.1777], ["N", 0.6667, 0.8333, 0.1777], ["N", 0.5, 0.0, 0.1777], ["N", 0.6667, 0.3333, 0.1777], ["N", 0.8333, 0.6667, 0.1777], ["N", 0.8333, 0.1667, 0.1777], ["Ga", 0.0, 0.5, 0.2189], ["Ga", 0.1667, 0.8333, 0.2189], ["Ga", 0.0, 0.0, 0.2189], ["Ga", 0.1667, 0.3333, 0.2189], ["Ga", 0.3333, 0.6667, 0.2189], ["Ga", 0.3333, 0.1667, 0.2189], ["Ga", 0.5, 0.5, 0.2189], ["Ga", 0.6667, 0.8333, 0.2189], ["Ga", 0.5, 0.0, 0.2189], ["Ga", 0.6667, 0.3333, 0.2189], ["Ga", 0.8333, 0.6667, 0.2189], ["Ga", 0.8333, 0.1667, 0.2189], ["N", 0.1667, 0.6667, 0.2324], ["N", 0.3333, 1.0, 0.2324], ["N", 0.1667, 0.1667, 0.2324], ["N", 0.3333, 0.5, 0.2324], ["N", 0.5, 0.8333, 0.2324], ["N", 0.5, 0.3333, 0.2324], ["N", 0.6667, 0.6667, 0.2324], ["N", 0.8333, 1.0, 0.2324], ["N", 0.6667, 0.1667, 0.2324], ["N", 0.8333, 0.5, 0.2324], ["N", 0.0, 0.8333, 0.2324], ["N", 1.0, 0.3333, 0.2324], ["H", 0.3333, 1.0, 0.2539], ["H", 0.1667, 0.1667, 0.2539], ["H", 0.3333, 0.5, 0.2539], ["H", 0.5, 0.8333, 0.2539], ["H", 0.6667, 0.6667, 0.2539], ["H", 0.6667, 0.1667, 0.2539], ["H", 0.8333, 0.5, 0.2539], ["H", 0.0, 0.8333, 0.2539], ["H", 1.0, 0.3333, 0.2539], ["O", 0.1758, 0.4836, 0.8736], ["O", 0.6617, 0.6583, 0.673], ["O", 0.2635, 0.9476, 0.7681], ["O", 0.4825, 0.0384, 0.8044], ["O", 0.0021, 0.8055, 0.7504], ["Si", 0.2746, 0.8978, 0.697], ["O", 0.0683, 0.989, 0.793], ["O", 0.0653, 0.5598, 0.8329], ["O", 0.1869, 0.7878, 0.7219], ["Si", 0.7523, 0.0679, 0.8308], ["Si", 0.0415, 0.8369, 0.9486], ["Si", 0.5284, 0.1721, 0.7079], ["O", 0.3403, 0.7675, 0.8134], ["O", 0.2965, 0.1055, 0.8824], ["Si", 0.1492, 0.8031, 0.754], ["O", 0.3893, 0.3488, 0.6631], ["Si", 0.4618, 0.91, 0.8262], ["Al", 0.2266, 0.3281, 0.6598], ["Si", 0.9714, 0.0534, 0.7898], ["O", 0.1186, 0.8241, 0.6297], ["O", 0.0172, 0.003, 0.6295], ["Si", 0.4886, 0.4941, 0.9265], ["O", 0.0494, 0.9882, 0.96], ["O", 0.0437, 0.0167, 0.8595], ["O", 0.5076, 0.5853, 0.6252], ["O", 0.5496, 0.7089, 0.7605], ["O", 0.6719, 0.9633, 0.7251], ["Si", 0.6304, 0.1608, 0.7919], ["O", 0.4916, 0.511, 0.9599], ["Si", 0.7478, 0.1263, 0.7322], ["O", 0.8596, 0.947, 0.7642], ["O", 0.3227, 0.47, 0.7814], ["O", 0.1686, 0.3425, 0.6288], ["O", 0.4438, 0.616, 0.8582], ["O", 0.6229, 0.5285, 0.858], ["Si", 0.8654, 0.9864, 0.6423], ["O", 0.736, 0.4342, 0.8942], ["O", 0.3, 0.6833, 0.6274], ["O", 0.722, 0.8422, 0.6284], ["O", 0.8976, 0.0535, 0.9281], ["O", 0.4668, 0.0046, 0.9645], ["O", 0.8948, 0.3618, 0.8664], ["Si", 0.03, 0.7469, 0.8864], ["O", 0.7274, 0.7919, 0.8498], ["Si", 0.052, 0.1248, 0.9412], ["Al", 0.8699, 0.9549, 0.855], ["Si", 0.0608, 0.2016, 0.7174], ["O", 0.3024, 0.3425, 0.8731], ["O", 0.3065, 0.8119, 0.6739], ["O", 0.6154, 0.9256, 0.8203], ["O", 0.2024, 0.9777, 0.6815], ["O", 0.3182, 0.1335, 0.6317], ["Si", 0.0459, 0.5033, 0.8648], ["O", 0.4947, 0.2619, 0.7309], ["O", 0.8766, 0.0388, 0.8165], ["O", 0.1056, 0.2466, 0.6857], ["Si", 0.9675, 0.6772, 0.6421], ["Si", 0.3026, 0.2386, 0.8972], ["O", 0.5602, 0.6107, 0.8106], ["O", 0.0597, 0.8365, 0.9156], ["O", 0.8351, 0.2952, 0.9179], ["O", 0.5911, 0.2798, 0.7834], ["Si", 0.9467, 0.9039, 0.7402], ["O", 0.7457, 0.199, 0.8172], ["O", 0.6204, 0.1705, 0.8825], ["O", 0.642, 0.5925, 0.9126], ["Si", 0.3259, 0.499, 0.8787], ["Si", 0.1877, 0.0119, 0.8573], ["Al", 0.6836, 0.8358, 0.742], ["Si", 0.399, 0.8101, 0.6478], ["O", 0.9074, 0.7097, 0.9625], ["O", 0.789, 0.1546, 0.9622], ["O", 0.3255, 0.2316, 0.775], ["O", 0.8047, 0.8, 0.722], ["O", 0.7998, 0.0639, 0.8623], ["O", 0.334, 0.7257, 0.9606], ["O", 0.5119, 0.7728, 0.6616], ["Si", 0.7418, 0.0089, 0.9402], ["O", 0.8391, 0.6773, 0.6261], ["O", 0.1894, 0.8535, 0.962], ["O", 0.1951, 0.3142, 0.7365], ["O", 0.5455, 0.474, 0.7637], ["O", 0.4488, 0.9249, 0.8592], ["O", 0.3623, 0.9011, 0.915], ["Si", 0.4958, 0.5728, 0.7797], ["O", 0.8689, 0.6987, 0.8801], ["O", 0.6919, 0.3314, 0.9617], ["O", 0.089, 0.2403, 0.965], ["O", 0.9845, 0.5476, 0.6317], ["Al", 0.1612, 0.9845, 0.6466], ["O", 0.1141, 0.672, 0.7742], ["Si", 0.8219, 0.3174, 0.9503], ["O", 0.4333, 0.3294, 0.9183], ["Al", 0.1697, 0.6622, 0.807], ["O", 0.0485, 0.6124, 0.8885], ["O", 0.8507, 0.1149, 0.6313], ["O", 0.6948, 0.8815, 0.962], ["Al", 0.2476, 0.0498, 0.7933], ["O", 0.4181, 0.0103, 0.7128], ["O", 0.5885, 0.3333, 0.6288], ["Si", 0.4969, 0.3118, 0.7624], ["Si", 0.3508, 0.8689, 0.9476], ["O", 0.3793, 0.5337, 0.9115], ["O", 0.6872, 0.2053, 0.7131], ["O", 0.6336, 0.9804, 0.9163], ["Si", 0.7646, 0.3068, 0.8885], ["O", 0.8703, 0.9404, 0.6739], ["O", 0.1362, 0.8471, 0.8626], ["O", 0.9666, 0.4378, 0.9634], ["O", 0.1632, 0.1743, 0.9168], ["Al", 0.8281, 0.7694, 0.6843], ["Si", 0.4599, 0.264, 0.6502], ["Si", 0.5953, 0.7014, 0.6481], ["O", 0.9489, 0.7169, 0.6743], ["Al", 0.5151, 0.9948, 0.8926], ["O", 0.274, 0.0632, 0.8287], ["Si", 0.2276, 0.313, 0.7693], ["Si", 0.5909, 0.6444, 0.8439], ["O", 0.9174, 0.1973, 0.7275], ["Si", 0.7171, 0.5626, 0.8862], ["O", 0.4745, 0.9591, 0.6314], ["O", 0.075, 0.2204, 0.784], ["O", 0.7076, 0.1368, 0.7651], ["O", 0.0499, 0.0504, 0.7255], ["O", 0.5111, 0.2092, 0.6764]]}, "definitions": "The barrier for holes is the channel's valence edge less the insulator's, and that for electrons is the insulator's conduction edge less the channel's. By our own rule, the glass's valence edge passes over one filled level for every 20 anions, which in oxides usually puts it 0.2 to 0.7 eV under the highest, and with nitrogen can put it further. Its conduction edge passes over up to as many empty levels that are spread over fewer than ten atoms.", "run_times": ["r²SCAN and HSE06 on the channel's crystal (4 atoms): 11 s on 16 vCPUs (Intel Xeon).", "melt, quench and vibrations of the glass with PET-MAD, 6 runs (116 atoms): 2,184 to 2,346 s each on 4 vCPUs (AMD EPYC).", "r²SCAN relaxation of the glass in the DFT code, 6 runs (116 atoms): 107 to 225 s each on 16 vCPUs (AMD EPYC, Intel Xeon).", "levels of the glass in the DFT code, once with HSE06 and twice with dielectric-dependent PBE0, 6 runs (116 atoms): 189 to 423 s each on 16 vCPUs (AMD EPYC).", "melt and quench of the insulator on the channel with PET-MAD, 10 runs (293 atoms): 692 to 1,812 s each on 16 vCPUs (AMD EPYC, Intel Xeon).", "r²SCAN relaxation of the stack in the DFT code, 10 runs (383 atoms): 244 to 848 s each on 16 vCPUs (AMD EPYC, Intel Xeon)."]}